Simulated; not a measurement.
{"formula": "Sr3AsO", "space_group": "Cmcm", "property": "Bader charges", "method": {"name": "r²SCAN+rVV10, with Bader's analysis of the density", "program": "our DFT code", "known_error": "In our tests on over 100 crystals, our DFT code's and VASP's mean charges of an element differed by 0.01 e in the median, and by about 0.3 e at most, in perchlorates, where our DFT code's match a calculation with all the electrons."}, "notes": ["A Bader charge is not an oxidation state: in a salt it's usually smaller, and in an alloy it also counts how the atoms share the space.", "Our own script averages the atoms' charges, and gives any maximum of the density on a bond between two like atoms of a non-metal or metalloid to those atoms.", "Electrons between the atoms, as in an electride, count as an atom's unless the density has a maximum there."], "caution": "Some of these results are doubtful; see the notes after them.", "values": {"mean_charges_e": {"Sr": null, "As": -2.08, "O": -1.55}, "mean_basin_volumes_Å3": {"Sr": 22.7, "As": 48.2, "O": 18.0}, "electrons_outside_the_atoms_per_formula_unit": null}, "structure": {"cell": {"a": 4.896, "b": 24.142, "c": 4.881}, "sites": [["Sr", "4c", 0, 0.0823, 0.25], ["Sr", "4c", 0, 0.4149, 0.25], ["Sr", "4c", 0, 0.8007, 0.25], ["As", "4c", 0, 0.6702, 0.25], ["O", "4c", 0, 0.9015, 0.25]], "relaxed_in": "r²SCAN+rVV10", "starting_structure": "a calculated one from the Alexandria database"}, "ground_state": {"method": "r²SCAN+rVV10", "program": "our DFT code", "energy_above_hull_meV_per_atom": 86, "magnetic_order": "none"}, "notes_on_the_results": {"notes": ["The density has maxima away from the nuclei, whose 0.39 electrons per formula unit belong to no atom.", "Some are so faint that a small change of the density could remove them. Sr has +1.34 e with them and about +1.21 without, so its charge is not settled.", "The basins leave out 7% of the cell, where the density is under 0.001 electrons per bohr³ or belongs to no atom."]}, "run_times": {"this_property": ["Our DFT code, r²SCAN+rVV10 single point with Bader charges (10 atoms, 280 k-points): 11 s on 16 vCPUs (AMD EPYC)."]}}